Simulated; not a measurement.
{"material": "amorphous Sc₀.₅Si₀.₅O₁.₂₇N₀.₃₂ on GaN", "family": "amorphous insulators on GaN and silicon carbide", "design": {"channel": "GaN", "host": "Sc", "guest": "Si", "share": 0.5, "nitrogen": 0.2}, "what": "one periodic stack of amorphous Sc₀.₅Si₀.₅O₁.₂₇N₀.₃₂ and GaN(0001), with two interfaces", "formula": "Ga120Sc23H18N137O64Si23", "method": "Quenched from the melt with the learned potential PET-MAD, and partly relaxed in r²SCAN with the channel's inner planes held. The barriers use this stack's line-up, HSE06 edges for the channel, and dielectric-dependent PBE0 edges for the vibrating glass. The channel is two mirrored halves, whose backs are capped with hydrogen and face each other across a gap.", "check_against_measurements": {"summary": "Barriers for holes were compared with 18 photoemission values from three groups, mostly of simple oxides on GaN. A change of insulator within one group's values was 0.63 eV off, against 1.03 eV for predicting no change, but among the metal oxides alone it was hardly better than predicting no change. Barriers for electrons failed the same check (1.6 eV off, no better than no change), and oxynitrides, the interface's own dipole and the other properties are unchecked.", "properties": {"barrier for holes": {"bar": "missed, with an error in a change of 0.63 eV, where 0.5 was allowed and predicting no change gives 1.03", "least_change_taken_as_resolved": "0.65 eV"}}, "failed": {"barrier for electrons": "an error in a change of 1.63 eV, against a bar of 0.50 and 1.60 for predicting no change"}}, "known_limit": "Against 12 measured cases on GaN and SiC, ten of this method's conduction edges were within about 0.8 eV, as often high as low. MgO's was about 3 eV too low, and that of an oxide of Al and Ti 1.5 eV too high. So a change in the barrier for electrons between insulators was no better than predicting none.", "caveats": ["By our own rule, a cell is partly crystallised if its cations' strongest Bragg peak is over half a perfect crystal's. Glassy ones have 0.15 to 0.4 of it, and some lie between.", "The hybrid's gaps of these glasses can miss those of real films by about 2 eV either way. Silica's is 9.9 eV against a measured 8.9 (Afanas'ev and Stesmans, 2000), and MgO's barriers on GaN are 2.3 eV for holes and 0.1 for electrons, against a measured 1.2 and 2.8 (Supardan and colleagues, 2019)."], "against_photoemission": "This very pair wasn't compared. In the check's SiO₂ on GaN, the barrier for holes is within 0.1 eV of the median of 2 series of measurements (whose values span 1.2 eV). Nitrogen moves the valence edge, and this design may miss by another amount.", "quench_ps": 13.8, "partly_crystallised": false, "strongest_bragg_peak_of_the_cations": 0.274, "barriers_ev": {"electrons": 2.454, "holes": 0.272}, "r2scan_gap_at_one_k_point_ev": 1.487, "largest_force_left_ev_angstrom": 0.076, "structure_from_learned_potential": {"lattice_angstrom": [[9.567, 5.524, 0.0], [-9.567, 5.524, 0.0], [0.0, 0.0, 46.154]], "sites_fractional": [["Ga", 0.0021, 0.5043, 0.6058], ["Ga", 0.164, 0.8273, 0.6056], ["Ga", 0.0015, 0.9977, 0.6081], ["Ga", 0.1619, 0.3322, 0.608], ["Ga", 0.3347, 0.666, 0.611], ["Ga", 0.3309, 0.1621, 0.6051], ["Ga", 0.4921, 0.4886, 0.6093], ["Ga", 0.6664, 0.8319, 0.6059], ["Ga", 0.4944, 0.996, 0.6087], ["Ga", 0.6691, 0.3308, 0.6058], ["Ga", 0.8256, 0.6653, 0.61], ["Ga", 0.8201, 0.1579, 0.6074], ["N", 0.172, 0.6662, 0.5932], ["N", 0.3292, 0.9953, 0.5927], ["N", 0.1656, 0.1683, 0.5941], ["N", 0.3306, 0.4984, 0.5952], ["N", 0.4984, 0.8305, 0.5943], ["N", 0.5, 0.329, 0.5937], ["N", 0.6579, 0.6586, 0.5945], ["N", 0.8359, 0.9993, 0.5942], ["N", 0.658, 0.1611, 0.5923], ["N", 0.8335, 0.5033, 0.5947], ["N", 0.994, 0.8269, 0.5941], ["N", 0.9916, 0.3284, 0.5948], ["Ga", 0.1687, 0.6671, 0.5512], ["Ga", 0.3337, 0.9993, 0.551], ["Ga", 0.1662, 0.1671, 0.5515], ["Ga", 0.3335, 0.5007, 0.5524], ["Ga", 0.499, 0.8327, 0.552], ["Ga", 0.5002, 0.3333, 0.5513], ["Ga", 0.6655, 0.665, 0.552], ["Ga", 0.8341, 0.0003, 0.5516], ["Ga", 0.6651, 0.1654, 0.5509], ["Ga", 0.8335, 0.5013, 0.5517], ["Ga", 0.9987, 0.8321, 0.5517], ["Ga", 0.9987, 0.3322, 0.5519], ["N", 0.0, 0.5, 0.5378], ["N", 0.1667, 0.8333, 0.5378], ["N", 0.0, 0.0, 0.5378], ["N", 0.1667, 0.3333, 0.5378], ["N", 0.3333, 0.6667, 0.5378], ["N", 0.3333, 0.1667, 0.5378], ["N", 0.5, 0.5, 0.5378], ["N", 0.6667, 0.8333, 0.5378], ["N", 0.5, 0.0, 0.5378], ["N", 0.6667, 0.3333, 0.5378], ["N", 0.8333, 0.6667, 0.5378], ["N", 0.8333, 0.1667, 0.5378], ["Ga", 0.0, 0.5, 0.4954], ["Ga", 0.1667, 0.8333, 0.4954], ["Ga", 0.0, 0.0, 0.4954], ["Ga", 0.1667, 0.3333, 0.4954], ["Ga", 0.3333, 0.6667, 0.4954], ["Ga", 0.3333, 0.1667, 0.4954], ["Ga", 0.5, 0.5, 0.4954], ["Ga", 0.6667, 0.8333, 0.4954], ["Ga", 0.5, 0.0, 0.4954], ["Ga", 0.6667, 0.3333, 0.4954], ["Ga", 0.8333, 0.6667, 0.4954], ["Ga", 0.8333, 0.1667, 0.4954], ["N", 0.1667, 0.6667, 0.4815], ["N", 0.3333, 1.0, 0.4815], ["N", 0.1667, 0.1667, 0.4815], ["N", 0.3333, 0.5, 0.4815], ["N", 0.5, 0.8333, 0.4815], ["N", 0.5, 0.3333, 0.4815], ["N", 0.6667, 0.6667, 0.4815], ["N", 0.8333, 1.0, 0.4815], ["N", 0.6667, 0.1667, 0.4815], ["N", 0.8333, 0.5, 0.4815], ["N", 0.0, 0.8333, 0.4815], ["N", 1.0, 0.3333, 0.4815], ["Ga", 0.1667, 0.6667, 0.4391], ["Ga", 0.3333, 1.0, 0.4391], ["Ga", 0.1667, 0.1667, 0.4391], ["Ga", 0.3333, 0.5, 0.4391], ["Ga", 0.5, 0.8333, 0.4391], ["Ga", 0.5, 0.3333, 0.4391], ["Ga", 0.6667, 0.6667, 0.4391], ["Ga", 0.8333, 1.0, 0.4391], ["Ga", 0.6667, 0.1667, 0.4391], ["Ga", 0.8333, 0.5, 0.4391], ["Ga", 0.0, 0.8333, 0.4391], ["Ga", 1.0, 0.3333, 0.4391], ["N", 0.0, 0.5, 0.4252], ["N", 0.1667, 0.8333, 0.4252], ["N", 0.0, 0.0, 0.4252], ["N", 0.1667, 0.3333, 0.4252], ["N", 0.3333, 0.6667, 0.4252], ["N", 0.3333, 0.1667, 0.4252], ["N", 0.5, 0.5, 0.4252], ["N", 0.6667, 0.8333, 0.4252], ["N", 0.5, 0.0, 0.4252], ["N", 0.6667, 0.3333, 0.4252], ["N", 0.8333, 0.6667, 0.4252], ["N", 0.8333, 0.1667, 0.4252], ["Ga", 0.0, 0.5, 0.3828], ["Ga", 0.1667, 0.8333, 0.3828], ["Ga", 0.0, 0.0, 0.3828], ["Ga", 0.1667, 0.3333, 0.3828], ["Ga", 0.3333, 0.6667, 0.3828], ["Ga", 0.3333, 0.1667, 0.3828], ["Ga", 0.5, 0.5, 0.3828], ["Ga", 0.6667, 0.8333, 0.3828], ["Ga", 0.5, 0.0, 0.3828], ["Ga", 0.6667, 0.3333, 0.3828], ["Ga", 0.8333, 0.6667, 0.3828], ["Ga", 0.8333, 0.1667, 0.3828], ["N", 0.1667, 0.6667, 0.369], ["N", 0.3333, 1.0, 0.369], ["N", 0.1667, 0.1667, 0.369], ["N", 0.3333, 0.5, 0.369], ["N", 0.5, 0.8333, 0.369], ["N", 0.5, 0.3333, 0.369], ["N", 0.6667, 0.6667, 0.369], ["N", 0.8333, 1.0, 0.369], ["N", 0.6667, 0.1667, 0.369], ["N", 0.8333, 0.5, 0.369], ["N", 0.0, 0.8333, 0.369], ["N", 1.0, 0.3333, 0.369], ["H", 0.3333, 1.0, 0.3469], ["H", 0.1667, 0.1667, 0.3469], ["H", 0.3333, 0.5, 0.3469], ["H", 0.5, 0.8333, 0.3469], ["H", 0.6667, 0.6667, 0.3469], ["H", 0.6667, 0.1667, 0.3469], ["H", 0.8333, 0.5, 0.3469], ["H", 0.0, 0.8333, 0.3469], ["H", 1.0, 0.3333, 0.3469], ["Ga", 0.0052, 0.502, 0.9998], ["Ga", 0.1663, 0.8341, 0.0041], ["Ga", 0.0023, 0.0027, 0.0022], ["Ga", 0.1724, 0.3376, 0.9989], ["Ga", 0.3403, 0.6735, 0.9972], ["Ga", 0.3333, 0.171, 0.999], ["Ga", 0.5011, 0.5009, 0.001], ["Ga", 0.6683, 0.8313, 0.0004], ["Ga", 0.5023, 0.0105, 0.0029], ["Ga", 0.6739, 0.3394, 0.0006], ["Ga", 0.8414, 0.6722, 0.9987], ["Ga", 0.8289, 0.1619, 0.001], ["N", 0.1702, 0.6676, 0.0142], ["N", 0.3332, 0.0054, 0.0146], ["N", 0.1677, 0.1707, 0.0143], ["N", 0.3378, 0.507, 0.0141], ["N", 0.5026, 0.8406, 0.0132], ["N", 0.5046, 0.3342, 0.0134], ["N", 0.6709, 0.6644, 0.0139], ["N", 0.8345, 0.0015, 0.0142], ["N", 0.6714, 0.1727, 0.015], ["N", 0.8396, 0.5048, 0.0132], ["N", 0.0, 0.8357, 0.0157], ["N", 0.9987, 0.3299, 0.0123], ["Ga", 0.1676, 0.666, 0.0564], ["Ga", 0.3333, 0.0015, 0.0569], ["Ga", 0.1673, 0.1678, 0.0563], ["Ga", 0.3339, 0.5014, 0.0561], ["Ga", 0.4995, 0.8331, 0.0559], ["Ga", 0.5005, 0.3332, 0.0561], ["Ga", 0.6675, 0.666, 0.0562], ["Ga", 0.8334, 0.0001, 0.0567], ["Ga", 0.6678, 0.1678, 0.0572], ["Ga", 0.8346, 0.5012, 0.056], ["Ga", 0.9991, 0.833, 0.0572], ["Ga", 0.0004, 0.3329, 0.0557], ["N", 0.0, 0.5, 0.0701], ["N", 0.1667, 0.8333, 0.0701], ["N", 0.0, 0.0, 0.0701], ["N", 0.1667, 0.3333, 0.0701], ["N", 0.3333, 0.6667, 0.0701], ["N", 0.3333, 0.1667, 0.0701], ["N", 0.5, 0.5, 0.0701], ["N", 0.6667, 0.8333, 0.0701], ["N", 0.5, 0.0, 0.0701], ["N", 0.6667, 0.3333, 0.0701], ["N", 0.8333, 0.6667, 0.0701], ["N", 0.8333, 0.1667, 0.0701], ["Ga", 0.0, 0.5, 0.1125], ["Ga", 0.1667, 0.8333, 0.1125], ["Ga", 0.0, 0.0, 0.1125], ["Ga", 0.1667, 0.3333, 0.1125], ["Ga", 0.3333, 0.6667, 0.1125], ["Ga", 0.3333, 0.1667, 0.1125], ["Ga", 0.5, 0.5, 0.1125], ["Ga", 0.6667, 0.8333, 0.1125], ["Ga", 0.5, 0.0, 0.1125], ["Ga", 0.6667, 0.3333, 0.1125], ["Ga", 0.8333, 0.6667, 0.1125], ["Ga", 0.8333, 0.1667, 0.1125], ["N", 0.1667, 0.6667, 0.1264], ["N", 0.3333, 1.0, 0.1264], ["N", 0.1667, 0.1667, 0.1264], ["N", 0.3333, 0.5, 0.1264], ["N", 0.5, 0.8333, 0.1264], ["N", 0.5, 0.3333, 0.1264], ["N", 0.6667, 0.6667, 0.1264], ["N", 0.8333, 1.0, 0.1264], ["N", 0.6667, 0.1667, 0.1264], ["N", 0.8333, 0.5, 0.1264], ["N", 0.0, 0.8333, 0.1264], ["N", 1.0, 0.3333, 0.1264], ["Ga", 0.1667, 0.6667, 0.1688], ["Ga", 0.3333, 1.0, 0.1688], ["Ga", 0.1667, 0.1667, 0.1688], ["Ga", 0.3333, 0.5, 0.1688], ["Ga", 0.5, 0.8333, 0.1688], ["Ga", 0.5, 0.3333, 0.1688], ["Ga", 0.6667, 0.6667, 0.1688], ["Ga", 0.8333, 1.0, 0.1688], ["Ga", 0.6667, 0.1667, 0.1688], ["Ga", 0.8333, 0.5, 0.1688], ["Ga", 0.0, 0.8333, 0.1688], ["Ga", 1.0, 0.3333, 0.1688], ["N", 0.0, 0.5, 0.1827], ["N", 0.1667, 0.8333, 0.1827], ["N", 0.0, 0.0, 0.1827], ["N", 0.1667, 0.3333, 0.1827], ["N", 0.3333, 0.6667, 0.1827], ["N", 0.3333, 0.1667, 0.1827], ["N", 0.5, 0.5, 0.1827], ["N", 0.6667, 0.8333, 0.1827], ["N", 0.5, 0.0, 0.1827], ["N", 0.6667, 0.3333, 0.1827], ["N", 0.8333, 0.6667, 0.1827], ["N", 0.8333, 0.1667, 0.1827], ["Ga", 0.0, 0.5, 0.2251], ["Ga", 0.1667, 0.8333, 0.2251], ["Ga", 0.0, 0.0, 0.2251], ["Ga", 0.1667, 0.3333, 0.2251], ["Ga", 0.3333, 0.6667, 0.2251], ["Ga", 0.3333, 0.1667, 0.2251], ["Ga", 0.5, 0.5, 0.2251], ["Ga", 0.6667, 0.8333, 0.2251], ["Ga", 0.5, 0.0, 0.2251], ["Ga", 0.6667, 0.3333, 0.2251], ["Ga", 0.8333, 0.6667, 0.2251], ["Ga", 0.8333, 0.1667, 0.2251], ["N", 0.1667, 0.6667, 0.239], ["N", 0.3333, 1.0, 0.239], ["N", 0.1667, 0.1667, 0.239], ["N", 0.3333, 0.5, 0.239], ["N", 0.5, 0.8333, 0.239], ["N", 0.5, 0.3333, 0.239], ["N", 0.6667, 0.6667, 0.239], ["N", 0.8333, 1.0, 0.239], ["N", 0.6667, 0.1667, 0.239], ["N", 0.8333, 0.5, 0.239], ["N", 0.0, 0.8333, 0.239], ["N", 1.0, 0.3333, 0.239], ["H", 0.3333, 1.0, 0.2611], ["H", 0.1667, 0.1667, 0.2611], ["H", 0.3333, 0.5, 0.2611], ["H", 0.5, 0.8333, 0.2611], ["H", 0.6667, 0.6667, 0.2611], ["H", 0.6667, 0.1667, 0.2611], ["H", 0.8333, 0.5, 0.2611], ["H", 0.0, 0.8333, 0.2611], ["H", 1.0, 0.3333, 0.2611], ["O", 0.3804, 0.5474, 0.7234], ["O", 0.7985, 0.826, 0.6959], ["N", 0.1803, 0.5137, 0.9105], ["O", 0.0254, 0.4936, 0.9592], ["O", 0.6909, 0.4508, 0.7982], ["Si", 0.3133, 0.2021, 0.7296], ["Si", 0.9933, 0.6493, 0.7441], ["Sc", 0.0014, 0.0547, 0.9199], ["O", 0.6711, 0.9855, 0.7038], ["O", 0.6782, 0.3258, 0.6464], ["O", 0.0485, 0.3848, 0.8594], ["O", 0.3612, 0.3424, 0.9108], ["Sc", 0.2268, 0.2572, 0.8674], ["Si", 0.0236, 0.8496, 0.9485], ["N", 0.3896, 0.1043, 0.7358], ["Si", 0.7509, 0.2347, 0.8849], ["O", 0.5331, 0.8993, 0.9265], ["Sc", 0.0137, 0.8896, 0.7144], ["N", 0.0744, 0.5965, 0.7696], ["O", 0.943, 0.335, 0.8105], ["N", 0.0641, 0.906, 0.9136], ["O", 0.135, 0.1265, 0.7273], ["O", 0.454, 0.4236, 0.6478], ["Si", 0.3414, 0.3501, 0.9459], ["O", 0.9096, 0.4589, 0.7298], ["O", 0.5037, 0.962, 0.767], ["O", 0.3446, 0.4777, 0.8602], ["O", 0.1626, 0.8567, 0.9639], ["O", 0.8411, 0.7476, 0.8014], ["O", 0.3223, 0.2085, 0.9606], ["Si", 0.7075, 0.7356, 0.6666], ["Sc", 0.3773, 0.6997, 0.9073], ["Si", 0.2259, 0.6676, 0.7888], ["Sc", 0.5782, 0.3231, 0.8299], ["N", 0.3657, 0.6753, 0.7688], ["Sc", 0.1798, 0.6969, 0.6804], ["O", 0.0443, 0.9951, 0.6466], ["O", 0.8947, 0.3483, 0.9041], ["Sc", 0.9882, 0.914, 0.7821], ["O", 0.2768, 0.828, 0.801], ["O", 0.9574, 0.5534, 0.8385], ["Si", 0.7361, 0.8999, 0.72], ["O", 0.0718, 0.2371, 0.8989], ["Sc", 0.3436, 0.8825, 0.9428], ["Si", 0.1259, 0.8154, 0.8924], ["O", 0.7001, 0.2079, 0.7671], ["Si", 0.1772, 0.9836, 0.6575], ["O", 0.3367, 0.43, 0.8054], ["Sc", 0.4846, 0.2792, 0.6686], ["O", 0.7838, 0.1351, 0.866], ["N", 0.0823, 0.1588, 0.8382], ["Si", 0.6114, 0.0799, 0.7902], ["Sc", 0.9075, 0.371, 0.7687], ["O", 0.3455, 0.6672, 0.6522], ["Si", 0.9882, 0.3855, 0.713], ["N", 0.8993, 0.3121, 0.681], ["Sc", 0.8743, 0.5269, 0.9311], ["Si", 0.7359, 0.2346, 0.6661], ["O", 0.8281, 0.6066, 0.7536], ["Si", 0.4163, 0.7044, 0.7329], ["O", 0.7101, 0.5256, 0.909], ["N", 0.2725, 0.8165, 0.904], ["O", 0.4662, 0.9632, 0.6476], ["O", 0.4992, 0.0732, 0.9635], ["Sc", 0.5759, 0.7968, 0.788], ["O", 0.1862, 0.9755, 0.6916], ["O", 0.0373, 0.6981, 0.7087], ["Si", 0.0559, 0.4131, 0.6635], ["Sc", 0.4088, 0.4904, 0.7642], ["O", 0.15, 0.354, 0.6483], ["Sc", 0.2784, 0.9417, 0.764], ["O", 0.2053, 0.021, 0.7966], ["O", 0.6151, 0.1989, 0.691], ["O", 0.7093, 0.328, 0.8642], ["O", 0.378, 0.3074, 0.7013], ["O", 0.5923, 0.7908, 0.7387], ["Sc", 0.221, 0.2124, 0.8042], ["N", 0.1435, 0.4961, 0.6947], ["O", 0.7044, 0.0136, 0.8037], ["Si", 0.6483, 0.1737, 0.947], ["O", 0.1573, 0.8826, 0.8597], ["Sc", 0.5198, 0.4962, 0.8855], ["O", 0.322, 0.1248, 0.6458], ["O", 0.4941, 0.4837, 0.9596], ["N", 0.8775, 0.6881, 0.9571], ["O", 0.7866, 0.6689, 0.6496], ["O", 0.3646, 0.2145, 0.8407], ["Si", 0.0077, 0.1391, 0.7457], ["Sc", 0.6657, 0.6519, 0.9391], ["Si", 0.0387, 0.4722, 0.8317], ["O", 0.3334, 0.2894, 0.76], ["O", 0.0451, 0.5337, 0.6452], ["N", 0.6785, 0.8164, 0.9613], ["O", 0.7158, 0.3325, 0.96], ["Sc", 0.2963, 0.984, 0.8303], ["O", 0.7484, 0.1259, 0.6446], ["Sc", 0.522, 0.8573, 0.6697], ["O", 0.8054, 0.9777, 0.9152], ["Si", 0.179, 0.5126, 0.9469], ["O", 0.487, 0.6986, 0.8242], ["N", 0.8777, 0.9682, 0.7417], ["Si", 0.6847, 0.9366, 0.9389], ["Si", 0.0534, 0.375, 0.8943], ["O", 0.6819, 0.8433, 0.6462], ["O", 0.6052, 0.6183, 0.7761], ["O", 0.9853, 0.6512, 0.8961], ["Sc", 0.8985, 0.1508, 0.8311], ["O", 0.6314, 0.507, 0.8516], ["N", 0.2043, 0.3744, 0.9584], ["Si", 0.744, 0.6025, 0.7834], ["O", 0.7446, 0.1015, 0.9581], ["O", 0.5442, 0.6582, 0.9067], ["Sc", 0.3558, 0.4932, 0.6787], ["O", 0.5544, 0.6497, 0.6809], ["Si", 0.3473, 0.5481, 0.8285], ["Sc", 0.8193, 0.5483, 0.8659], ["O", 0.6394, 0.1756, 0.9121], ["N", 0.2064, 0.5698, 0.82], ["O", 0.0045, 0.9807, 0.962], ["N", 0.3121, 0.6756, 0.9566], ["N", 0.9889, 0.2786, 0.7395], ["O", 0.5269, 0.1166, 0.8147], ["N", 0.0693, 0.8385, 0.7527], ["Sc", 0.5695, 0.0999, 0.7299], ["O", 0.3743, 0.7849, 0.7085], ["O", 0.0402, 0.1319, 0.7803], ["O", 0.1655, 0.8356, 0.6462]]}, "structure_after_r2scan": {"lattice_angstrom": [[9.567, 5.524, 0.0], [-9.567, 5.524, 0.0], [0.0, 0.0, 46.154]], "sites_fractional": [["Ga", 0.0025, 0.5048, 0.6061], ["Ga", 0.1646, 0.8282, 0.606], ["Ga", 0.0021, 0.9984, 0.6081], ["Ga", 0.1621, 0.3328, 0.6082], ["Ga", 0.3349, 0.6665, 0.6111], ["Ga", 0.3318, 0.1629, 0.6055], ["Ga", 0.4924, 0.4891, 0.6099], ["Ga", 0.667, 0.8332, 0.6061], ["Ga", 0.4955, 0.9967, 0.6088], ["Ga", 0.6692, 0.3311, 0.6063], ["Ga", 0.8258, 0.6663, 0.6101], ["Ga", 0.8217, 0.1599, 0.6074], ["N", 0.172, 0.6671, 0.5934], ["N", 0.3298, 0.996, 0.5928], ["N", 0.1666, 0.1691, 0.5941], ["N", 0.331, 0.4986, 0.5953], ["N", 0.499, 0.831, 0.5943], ["N", 0.5004, 0.3297, 0.5939], ["N", 0.6581, 0.6595, 0.5946], ["N", 0.8366, 0.0005, 0.5942], ["N", 0.6588, 0.1622, 0.5923], ["N", 0.8337, 0.504, 0.5948], ["N", 0.9944, 0.8273, 0.5941], ["N", 0.9927, 0.3299, 0.5946], ["Ga", 0.1688, 0.6674, 0.5515], ["Ga", 0.3337, 0.9994, 0.5512], ["Ga", 0.1664, 0.1673, 0.5517], ["Ga", 0.3336, 0.5008, 0.5527], ["Ga", 0.499, 0.8328, 0.5522], ["Ga", 0.5003, 0.3334, 0.5516], ["Ga", 0.6653, 0.665, 0.5522], ["Ga", 0.8343, 0.0005, 0.5517], ["Ga", 0.6649, 0.1655, 0.5511], ["Ga", 0.8335, 0.5015, 0.552], ["Ga", 0.9987, 0.832, 0.5519], ["Ga", 0.9989, 0.3324, 0.5519], ["N", 0.0, 0.5, 0.5378], ["N", 0.1667, 0.8333, 0.5378], ["N", 0.0, 0.0, 0.5378], ["N", 0.1667, 0.3333, 0.5378], ["N", 0.3333, 0.6667, 0.5378], ["N", 0.3333, 0.1667, 0.5378], ["N", 0.5, 0.5, 0.5378], ["N", 0.6667, 0.8333, 0.5378], ["N", 0.5, 0.0, 0.5378], ["N", 0.6667, 0.3333, 0.5378], ["N", 0.8333, 0.6667, 0.5378], ["N", 0.8333, 0.1667, 0.5378], ["Ga", 0.0, 0.5, 0.4954], ["Ga", 0.1667, 0.8333, 0.4954], ["Ga", 0.0, 0.0, 0.4954], ["Ga", 0.1667, 0.3333, 0.4954], ["Ga", 0.3333, 0.6667, 0.4954], ["Ga", 0.3333, 0.1667, 0.4954], ["Ga", 0.5, 0.5, 0.4954], ["Ga", 0.6667, 0.8333, 0.4954], ["Ga", 0.5, 0.0, 0.4954], ["Ga", 0.6667, 0.3333, 0.4954], ["Ga", 0.8333, 0.6667, 0.4954], ["Ga", 0.8333, 0.1667, 0.4954], ["N", 0.1667, 0.6667, 0.4815], ["N", 0.3333, 1.0, 0.4815], ["N", 0.1667, 0.1667, 0.4815], ["N", 0.3333, 0.5, 0.4815], ["N", 0.5, 0.8333, 0.4815], ["N", 0.5, 0.3333, 0.4815], ["N", 0.6667, 0.6667, 0.4815], ["N", 0.8333, 1.0, 0.4815], ["N", 0.6667, 0.1667, 0.4815], ["N", 0.8333, 0.5, 0.4815], ["N", 0.0, 0.8333, 0.4815], ["N", 1.0, 0.3333, 0.4815], ["Ga", 0.1667, 0.6667, 0.4391], ["Ga", 0.3333, 1.0, 0.4391], ["Ga", 0.1667, 0.1667, 0.4391], ["Ga", 0.3333, 0.5, 0.4391], ["Ga", 0.5, 0.8333, 0.4391], ["Ga", 0.5, 0.3333, 0.4391], ["Ga", 0.6667, 0.6667, 0.4391], ["Ga", 0.8333, 1.0, 0.4391], ["Ga", 0.6667, 0.1667, 0.4391], ["Ga", 0.8333, 0.5, 0.4391], ["Ga", 0.0, 0.8333, 0.4391], ["Ga", 1.0, 0.3333, 0.4391], ["N", 0.0, 0.5, 0.4252], ["N", 0.1667, 0.8333, 0.4252], ["N", 0.0, 0.0, 0.4252], ["N", 0.1667, 0.3333, 0.4252], ["N", 0.3333, 0.6667, 0.4252], ["N", 0.3333, 0.1667, 0.4252], ["N", 0.5, 0.5, 0.4252], ["N", 0.6667, 0.8333, 0.4252], ["N", 0.5, 0.0, 0.4252], ["N", 0.6667, 0.3333, 0.4252], ["N", 0.8333, 0.6667, 0.4252], ["N", 0.8333, 0.1667, 0.4252], ["Ga", 0.0, 0.5, 0.3828], ["Ga", 0.1667, 0.8333, 0.3828], ["Ga", 0.0, 0.0, 0.3828], ["Ga", 0.1667, 0.3333, 0.3828], ["Ga", 0.3333, 0.6667, 0.3828], ["Ga", 0.3333, 0.1667, 0.3828], ["Ga", 0.5, 0.5, 0.3828], ["Ga", 0.6667, 0.8333, 0.3828], ["Ga", 0.5, 0.0, 0.3828], ["Ga", 0.6667, 0.3333, 0.3828], ["Ga", 0.8333, 0.6667, 0.3828], ["Ga", 0.8333, 0.1667, 0.3828], ["N", 0.1667, 0.6667, 0.369], ["N", 0.3333, 1.0, 0.369], ["N", 0.1667, 0.1667, 0.369], ["N", 0.3333, 0.5, 0.369], ["N", 0.5, 0.8333, 0.369], ["N", 0.5, 0.3333, 0.369], ["N", 0.6667, 0.6667, 0.369], ["N", 0.8333, 1.0, 0.369], ["N", 0.6667, 0.1667, 0.369], ["N", 0.8333, 0.5, 0.369], ["N", 0.0, 0.8333, 0.369], ["N", 1.0, 0.3333, 0.369], ["H", 0.3333, 1.0, 0.3469], ["H", 0.1667, 0.1667, 0.3469], ["H", 0.3333, 0.5, 0.3469], ["H", 0.5, 0.8333, 0.3469], ["H", 0.6667, 0.6667, 0.3469], ["H", 0.6667, 0.1667, 0.3469], ["H", 0.8333, 0.5, 0.3469], ["H", 0.0, 0.8333, 0.3469], ["H", 1.0, 0.3333, 0.3469], ["Ga", 0.0051, 0.5012, 0.9994], ["Ga", 0.1663, 0.8336, 0.0037], ["Ga", 0.0023, 0.002, 0.0016], ["Ga", 0.1723, 0.3369, 0.9986], ["Ga", 0.3395, 0.6726, 0.9969], ["Ga", 0.3334, 0.1706, 0.9988], ["Ga", 0.5007, 0.5002, 0.0008], ["Ga", 0.6678, 0.8304, 0.9998], ["Ga", 0.5021, 0.0096, 0.0024], ["Ga", 0.6737, 0.3383, 0.0002], ["Ga", 0.8417, 0.6714, 0.9983], ["Ga", 0.8293, 0.1614, 0.001], ["N", 0.1695, 0.667, 0.0142], ["N", 0.3334, 0.005, 0.0144], ["N", 0.1677, 0.1699, 0.0141], ["N", 0.3378, 0.5063, 0.0141], ["N", 0.5023, 0.84, 0.0131], ["N", 0.5048, 0.3337, 0.0134], ["N", 0.6708, 0.6637, 0.0137], ["N", 0.8345, 0.0007, 0.0141], ["N", 0.6712, 0.1718, 0.0149], ["N", 0.8395, 0.5035, 0.0131], ["N", 0.0003, 0.8355, 0.0155], ["N", 0.9991, 0.3297, 0.0124], ["Ga", 0.1675, 0.666, 0.0562], ["Ga", 0.3332, 0.0014, 0.0567], ["Ga", 0.1671, 0.1677, 0.0561], ["Ga", 0.334, 0.5014, 0.0559], ["Ga", 0.4993, 0.833, 0.0557], ["Ga", 0.5005, 0.3333, 0.0559], ["Ga", 0.6675, 0.6658, 0.0559], ["Ga", 0.8335, 0.0, 0.0564], ["Ga", 0.6676, 0.1677, 0.057], ["Ga", 0.8346, 0.5012, 0.0557], ["Ga", 0.999, 0.833, 0.057], ["Ga", 0.0005, 0.3329, 0.0556], ["N", 0.0, 0.5, 0.0701], ["N", 0.1667, 0.8333, 0.0701], ["N", 0.0, 0.0, 0.0701], ["N", 0.1667, 0.3333, 0.0701], ["N", 0.3333, 0.6667, 0.0701], ["N", 0.3333, 0.1667, 0.0701], ["N", 0.5, 0.5, 0.0701], ["N", 0.6667, 0.8333, 0.0701], ["N", 0.5, 0.0, 0.0701], ["N", 0.6667, 0.3333, 0.0701], ["N", 0.8333, 0.6667, 0.0701], ["N", 0.8333, 0.1667, 0.0701], ["Ga", 0.0, 0.5, 0.1125], ["Ga", 0.1667, 0.8333, 0.1125], ["Ga", 0.0, 0.0, 0.1125], ["Ga", 0.1667, 0.3333, 0.1125], ["Ga", 0.3333, 0.6667, 0.1125], ["Ga", 0.3333, 0.1667, 0.1125], ["Ga", 0.5, 0.5, 0.1125], ["Ga", 0.6667, 0.8333, 0.1125], ["Ga", 0.5, 0.0, 0.1125], ["Ga", 0.6667, 0.3333, 0.1125], ["Ga", 0.8333, 0.6667, 0.1125], ["Ga", 0.8333, 0.1667, 0.1125], ["N", 0.1667, 0.6667, 0.1264], ["N", 0.3333, 1.0, 0.1264], ["N", 0.1667, 0.1667, 0.1264], ["N", 0.3333, 0.5, 0.1264], ["N", 0.5, 0.8333, 0.1264], ["N", 0.5, 0.3333, 0.1264], ["N", 0.6667, 0.6667, 0.1264], ["N", 0.8333, 1.0, 0.1264], ["N", 0.6667, 0.1667, 0.1264], ["N", 0.8333, 0.5, 0.1264], ["N", 0.0, 0.8333, 0.1264], ["N", 1.0, 0.3333, 0.1264], ["Ga", 0.1667, 0.6667, 0.1688], ["Ga", 0.3333, 1.0, 0.1688], ["Ga", 0.1667, 0.1667, 0.1688], ["Ga", 0.3333, 0.5, 0.1688], ["Ga", 0.5, 0.8333, 0.1688], ["Ga", 0.5, 0.3333, 0.1688], ["Ga", 0.6667, 0.6667, 0.1688], ["Ga", 0.8333, 1.0, 0.1688], ["Ga", 0.6667, 0.1667, 0.1688], ["Ga", 0.8333, 0.5, 0.1688], ["Ga", 0.0, 0.8333, 0.1688], ["Ga", 1.0, 0.3333, 0.1688], ["N", 0.0, 0.5, 0.1827], ["N", 0.1667, 0.8333, 0.1827], ["N", 0.0, 0.0, 0.1827], ["N", 0.1667, 0.3333, 0.1827], ["N", 0.3333, 0.6667, 0.1827], ["N", 0.3333, 0.1667, 0.1827], ["N", 0.5, 0.5, 0.1827], ["N", 0.6667, 0.8333, 0.1827], ["N", 0.5, 0.0, 0.1827], ["N", 0.6667, 0.3333, 0.1827], ["N", 0.8333, 0.6667, 0.1827], ["N", 0.8333, 0.1667, 0.1827], ["Ga", 0.0, 0.5, 0.2251], ["Ga", 0.1667, 0.8333, 0.2251], ["Ga", 0.0, 0.0, 0.2251], ["Ga", 0.1667, 0.3333, 0.2251], ["Ga", 0.3333, 0.6667, 0.2251], ["Ga", 0.3333, 0.1667, 0.2251], ["Ga", 0.5, 0.5, 0.2251], ["Ga", 0.6667, 0.8333, 0.2251], ["Ga", 0.5, 0.0, 0.2251], ["Ga", 0.6667, 0.3333, 0.2251], ["Ga", 0.8333, 0.6667, 0.2251], ["Ga", 0.8333, 0.1667, 0.2251], ["N", 0.1667, 0.6667, 0.239], ["N", 0.3333, 1.0, 0.239], ["N", 0.1667, 0.1667, 0.239], ["N", 0.3333, 0.5, 0.239], ["N", 0.5, 0.8333, 0.239], ["N", 0.5, 0.3333, 0.239], ["N", 0.6667, 0.6667, 0.239], ["N", 0.8333, 1.0, 0.239], ["N", 0.6667, 0.1667, 0.239], ["N", 0.8333, 0.5, 0.239], ["N", 0.0, 0.8333, 0.239], ["N", 1.0, 0.3333, 0.239], ["H", 0.3333, 1.0, 0.2611], ["H", 0.1667, 0.1667, 0.2611], ["H", 0.3333, 0.5, 0.2611], ["H", 0.5, 0.8333, 0.2611], ["H", 0.6667, 0.6667, 0.2611], ["H", 0.6667, 0.1667, 0.2611], ["H", 0.8333, 0.5, 0.2611], ["H", 0.0, 0.8333, 0.2611], ["H", 1.0, 0.3333, 0.2611], ["O", 0.3837, 0.5492, 0.7236], ["O", 0.7992, 0.8279, 0.6961], ["N", 0.1799, 0.5122, 0.9105], ["O", 0.0246, 0.4914, 0.9592], ["O", 0.6969, 0.4499, 0.798], ["Si", 0.3124, 0.201, 0.73], ["Si", 0.9976, 0.6528, 0.7448], ["Sc", 0.9992, 0.0507, 0.9194], ["O", 0.6723, 0.9859, 0.7039], ["O", 0.6783, 0.3273, 0.6466], ["O", 0.0478, 0.382, 0.8596], ["O", 0.3626, 0.3416, 0.911], ["Sc", 0.2299, 0.2557, 0.8677], ["Si", 0.0232, 0.8471, 0.9482], ["N", 0.3893, 0.1034, 0.7356], ["Si", 0.7517, 0.2344, 0.8846], ["O", 0.5312, 0.896, 0.9259], ["Sc", 0.0148, 0.8939, 0.7152], ["N", 0.0787, 0.6005, 0.7703], ["O", 0.9462, 0.3358, 0.8105], ["N", 0.0646, 0.9038, 0.9134], ["O", 0.1347, 0.126, 0.7281], ["O", 0.4553, 0.4253, 0.6483], ["Si", 0.3417, 0.3487, 0.9458], ["O", 0.9147, 0.4623, 0.7302], ["O", 0.5039, 0.9636, 0.7665], ["O", 0.3461, 0.4764, 0.8605], ["O", 0.163, 0.8557, 0.9637], ["O", 0.8407, 0.7461, 0.8018], ["O", 0.3228, 0.2069, 0.9605], ["Si", 0.7093, 0.7398, 0.6668], ["Sc", 0.3776, 0.6964, 0.9068], ["Si", 0.2297, 0.6691, 0.7896], ["Sc", 0.5792, 0.3222, 0.8296], ["N", 0.3689, 0.676, 0.7693], ["Sc", 0.1813, 0.6979, 0.6811], ["O", 0.0455, 0.9954, 0.6464], ["O", 0.8946, 0.3459, 0.9042], ["Sc", 0.9916, 0.9144, 0.7834], ["O", 0.2824, 0.8299, 0.8018], ["O", 0.9599, 0.5533, 0.8384], ["Si", 0.7374, 0.9015, 0.7205], ["O", 0.0712, 0.2343, 0.8992], ["Sc", 0.343, 0.8812, 0.9419], ["Si", 0.1255, 0.813, 0.892], ["O", 0.7014, 0.2082, 0.7673], ["Si", 0.1785, 0.9853, 0.6578], ["O", 0.3397, 0.4296, 0.8056], ["Sc", 0.4853, 0.2802, 0.6698], ["O", 0.7826, 0.1334, 0.8657], ["N", 0.0852, 0.1591, 0.8387], ["Si", 0.6117, 0.0786, 0.7901], ["Sc", 0.9072, 0.3755, 0.7694], ["O", 0.3457, 0.6687, 0.6518], ["Si", 0.9913, 0.3867, 0.7137], ["N", 0.9001, 0.3147, 0.6817], ["Sc", 0.8735, 0.5241, 0.9303], ["Si", 0.7378, 0.2378, 0.6665], ["O", 0.8315, 0.6087, 0.7537], ["Si", 0.4187, 0.7057, 0.7335], ["O", 0.7099, 0.525, 0.9087], ["N", 0.2734, 0.8151, 0.9033], ["O", 0.4724, 0.9659, 0.6476], ["O", 0.4986, 0.0704, 0.9631], ["Sc", 0.5803, 0.7944, 0.7887], ["O", 0.186, 0.9791, 0.6918], ["O", 0.0432, 0.702, 0.7094], ["Si", 0.0557, 0.4128, 0.664], ["Sc", 0.4086, 0.489, 0.7643], ["O", 0.149, 0.3538, 0.6482], ["Sc", 0.2814, 0.9423, 0.7648], ["O", 0.2085, 0.0212, 0.797], ["O", 0.6151, 0.2, 0.691], ["O", 0.711, 0.3286, 0.8641], ["O", 0.3762, 0.3072, 0.7017], ["O", 0.5942, 0.7911, 0.739], ["Sc", 0.2241, 0.2123, 0.8045], ["N", 0.1457, 0.4961, 0.6947], ["O", 0.7042, 0.0116, 0.8034], ["Si", 0.6477, 0.1717, 0.9466], ["O", 0.1552, 0.8805, 0.8595], ["Sc", 0.5215, 0.4949, 0.8852], ["O", 0.324, 0.1265, 0.646], ["O", 0.4944, 0.4822, 0.9597], ["N", 0.8777, 0.686, 0.9568], ["O", 0.7871, 0.6721, 0.6495], ["O", 0.3656, 0.2134, 0.841], ["Si", 0.0082, 0.1399, 0.7467], ["Sc", 0.6657, 0.6498, 0.9386], ["Si", 0.0415, 0.4718, 0.8319], ["O", 0.3339, 0.288, 0.7604], ["O", 0.0446, 0.5327, 0.6453], ["N", 0.6769, 0.8142, 0.961], ["O", 0.7145, 0.33, 0.9598], ["Sc", 0.3, 0.9841, 0.8308], ["O", 0.7548, 0.1338, 0.6444], ["Sc", 0.5222, 0.8562, 0.6703], ["O", 0.8028, 0.9719, 0.9146], ["Si", 0.1788, 0.5114, 0.9468], ["O", 0.4903, 0.6966, 0.8246], ["N", 0.8783, 0.9693, 0.7423], ["Si", 0.6829, 0.9338, 0.9384], ["Si", 0.0534, 0.3724, 0.8944], ["O", 0.6852, 0.8482, 0.6461], ["O", 0.6062, 0.6143, 0.7759], ["O", 0.9849, 0.6491, 0.8959], ["Sc", 0.9021, 0.152, 0.8311], ["O", 0.6322, 0.5058, 0.8511], ["N", 0.2045, 0.3731, 0.9582], ["Si", 0.7459, 0.6016, 0.7834], ["O", 0.7434, 0.0986, 0.9572], ["O", 0.5444, 0.6566, 0.9067], ["Sc", 0.3566, 0.4953, 0.6794], ["O", 0.5546, 0.6568, 0.6806], ["Si", 0.3496, 0.5471, 0.8288], ["Sc", 0.8213, 0.5501, 0.8651], ["O", 0.6386, 0.1737, 0.9117], ["N", 0.2094, 0.5694, 0.8205], ["O", 0.0045, 0.9792, 0.9615], ["N", 0.3116, 0.6752, 0.9564], ["N", 0.9908, 0.2803, 0.7404], ["O", 0.5271, 0.1159, 0.8145], ["N", 0.0709, 0.8402, 0.7533], ["Sc", 0.5709, 0.103, 0.7303], ["O", 0.3753, 0.7832, 0.7085], ["O", 0.041, 0.1317, 0.7813], ["O", 0.1686, 0.8377, 0.6465]]}, "definitions": "The barrier for holes is the channel's valence edge less the insulator's, and that for electrons is the insulator's conduction edge less the channel's. By our own rule, the glass's valence edge passes over one filled level for every 20 anions, which in oxides usually puts it 0.2 to 0.7 eV under the highest, and with nitrogen can put it further. Its conduction edge passes over up to as many empty levels that are spread over fewer than ten atoms.", "run_times": ["r²SCAN and HSE06 on the channel's crystal (4 atoms): 11 s on 16 vCPUs (Intel Xeon).", "melt, quench and vibrations of the glass with PET-MAD, 6 runs (114 atoms): 1,713 to 3,330 s each on 4 vCPUs (AMD EPYC, Intel Xeon).", "r²SCAN relaxation of the glass in the DFT code, 6 runs (114 atoms): 130 to 407 s each on 16 vCPUs (AMD EPYC).", "levels of the glass in the DFT code, once with HSE06 and twice with dielectric-dependent PBE0, 6 runs (114 atoms): 219 to 658 s each on 16 vCPUs (AMD EPYC, Intel Xeon).", "melt and quench of the insulator on the channel with PET-MAD, 10 runs (295 atoms): 896 to 2,031 s each on 16 vCPUs (AMD EPYC, Intel Xeon).", "r²SCAN relaxation of the stack in the DFT code, 10 runs (385 atoms): 502 to 906 s each on 16 vCPUs (Intel Xeon)."]}